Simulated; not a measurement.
{"material": "amorphous SiO₂/largely crystalline HfO₂ with an oxide layer of 75% Li and 25% Al", "family": "dipole layers between amorphous silica and largely crystalline hafnia", "design": {"dopant": "Al", "codopant": "Li", "share": 75}, "added_cations_1e14_per_cm2": {"Al": 1.81, "Li": 5.44}, "method": "Learned potentials made this structure. NEP89 quenched the two films, and PET-MAD relaxed them, and then, with every mass set to 25 u, melted the middle of the stack at 5000 K, held it at 3200 K for 4.5 ps, cooled it to 1400 K in 9 ps and then to 100 K, and relaxed it. r²SCAN at 500 eV (PAW, Γ point, dipole correction) then relaxed it for up to 12 steps, towards 0.12 eV/Å. Atoms tagged 0 stayed where the potentials put them, and those tagged 2 moved as one body. The undoped stacks' and crystalline oxides' values were calculated beforehand in the DFT code, with the same PAW files. A threshold shift is the vacuum step of a blank, which is the same stack with a layer of HfO₂, less this stack's.", "check_against_measurements": "This method missed its check: for six elements, differences between mean shifts were 0.32 V off, where 0.25 was allowed and predicting no change gives 0.44. That supports a large change's direction, and not its size. The other quantities are unchecked. Measured with Al alone, in other stacks: +40 mV for each 10¹⁴/cm² (Suarez-Segovia et al., IEEE Electron Device Letters), and +0.12 V for 0.56 nm of its oxide (Zheng et al., IEEE Transactions on Electron Devices, 2022). No measured shift was compared for Li.", "limits": "There is no silicon channel, gate metal or fixed charge, and the layer was put at the interface by hand. The potentials have no explicit long-range electrostatics. PET-MAD's energies favour large dipoles more than r²SCAN's do, so it probably exaggerates differences between layers. The slab's free faces can set its gap. The melt's height is fixed by an assumed volume for each oxide, which the added thickness mostly repeats.", "note": "This is one small glass. Its step scatters from glass to glass by 0.6 to 1.2 V, depending on the layer, so only the mean of many is a prediction. A state's shares are as the DFT code divides it among the atoms, and another division would give other shares.", "zero_of_the_shifts": "The blank only adds HfO₂ to HfO₂, which should shift nothing, yet its vacuum step lies 0.26 ± 0.05 V from that of the stack with no layer, for an unknown cause. So the zero of these shifts is unsure by about that much, and those from the blank were mostly more negative than the measured ones.", "threshold_shift_of_all_cells_V": {"mean": -0.633, "standard_error": 0.081, "cells": 126, "mean_from_the_stack_with_no_layer": -0.372}, "r2SCAN": {"vacuum_step_hafnia_less_silica_eV": -0.812, "slab_gap_eV": 4.525, "highest_filled_state_shares": {"O": 0.96, "Si": 0.0, "Hf": 0.04, "Li": 0.0, "Al": 0.0}, "lowest_empty_state_shares": {"O": 0.4, "Si": 0.01, "Hf": 0.58, "Li": 0.01, "Al": 0.0}, "threshold_shift_V": -0.964, "largest_force_left_eV_per_angstrom": 0.418, "dopants": {"Al": {"effective_coordination_number": 3.86, "oxygen_bond_angstrom": 1.75, "share_of_its_oxygens_on_Si": 0.75, "share_of_its_oxygens_on_Hf": 0.38}, "Li": {"effective_coordination_number": 3.04, "oxygen_bond_angstrom": 1.952, "share_of_its_oxygens_on_Si": 0.61, "share_of_its_oxygens_on_Hf": 0.61}}, "Si_O_Si_bridges": 38, "oxygens_on_one_Si": 20, "O_O_bonds": 0}, "structure_from_the_learned_potentials": {"cell_angstrom": [10.5, 10.5, 28.0], "elements": "O O Si O Si Si Si O O O O Si O O O O O O O Si O Si O Si O Si Si O O Si O Si O O O O O Si O O Si O Si Si O O Si O O O O Si Si O O O Si O Si O O O O O O O O Si O Si Si O O O O O Hf O O Hf Hf Hf O O Hf O O O O O Hf O O Hf Hf Hf Hf O O O O O Hf O Hf O O O Hf O O O O O O O Hf Hf Hf Hf Hf O Hf Hf O O O O O O Hf O O Hf O O O Hf O O Hf O O O O O Li O Al O Li Li Li O Al Li Li O", "tags": "10101110010010010110101010010010010000111011101000000100111001110110001011212111111121122221121212111121122121122222111111212111111121111221111111111111111111", "positions_angstrom": [[3.506, 1.573, 10.03], [4.858, 1.587, 7.586], [5.055, 6.969, 9.428], [4.294, 5.002, 6.664], [0.361, 2.887, 11.573], [3.259, 2.652, 11.25], [3.726, 7.399, 16.778], [9.667, 4.363, 6.069], [8.791, 8.791, 8.212], [1.852, 3.539, 11.238], [9.619, 6.216, 7.732], [8.195, 3.984, 6.69], [4.47, 6.214, 10.732], [8.882, 0.385, 5.118], [7.023, 5.058, 6.334], [9.923, 3.722, 10.493], [2.601, 3.229, 5.853], [4.967, 8.616, 12.3], [7.527, 2.522, 10.609], [2.325, 1.642, 5.954], [4.015, 1.426, 15.276], [7.65, 1.052, 5.963], [10.35, 2.887, 13.085], [9.894, 7.629, 8.469], [10.214, 9.351, 11.828], [5.708, 5.776, 6.921], [1.197, 8.036, 6.193], [0.271, 7.669, 14.528], [0.794, 8.129, 7.79], [0.125, 5.529, 6.638], [5.872, 8.286, 9.875], [8.999, 10.402, 8.218], [2.305, 1.253, 7.557], [7.409, 6.117, 15.172], [0.942, 1.291, 5.211], [7.701, 0.554, 7.515], [5.988, 5.991, 8.509], [3.509, 1.893, 8.464], [6.149, 5.401, 12.643], [7.789, 5.196, 10.56], [7.638, 5.967, 11.984], [0.524, 9.231, 5.34], [6.29, 8.742, 11.376], [4.685, 8.773, 13.895], [2.305, 6.72, 16.219], [8.339, 3.732, 8.286], [5.592, 2.043, 15.358], [3.242, 3.494, 8.473], [4.696, 9.592, 7.03], [5.389, 7.23, 6.26], [7.774, 2.646, 5.911], [4.857, 0.524, 6.328], [4.173, 8.086, 6.937], [1.303, 9.512, 10.044], [3.883, 7.493, 8.431], [3.593, 0.827, 5.345], [8.309, 3.734, 9.968], [6.09, 9.199, 14.571], [0.139, 10.426, 10.672], [1.544, 5.079, 7.298], [6.196, 0.616, 5.43], [0.618, 1.357, 11.161], [8.867, 5.723, 12.956], [10.272, 7.183, 9.993], [0.556, 6.672, 5.572], [9.299, 0.326, 9.734], [3.7, 5.22, 13.262], [10.387, 0.167, 5.698], [2.803, 8.039, 6.077], [2.924, 4.26, 7.068], [4.628, 5.14, 11.938], [10.269, 0.291, 7.308], [5.005, 2.791, 19.558], [8.368, 1.11, 20.107], [6.042, 4.536, 21.059], [6.494, 1.536, 14.09], [1.767, 6.282, 22.036], [4.977, 6.269, 19.67], [9.249, 4.059, 15.929], [1.446, 6.307, 18.231], [2.05, 6.458, 13.995], [0.025, 2.666, 15.087], [6.402, 1.206, 16.527], [8.394, 8.027, 20.098], [9.452, 1.034, 21.813], [1.659, 7.064, 12.154], [0.054, 1.45, 18.474], [6.04, 1.035, 21.066], [8.238, 2.783, 22.16], [3.097, 8.034, 21.997], [6.93, 6.288, 20.44], [7.399, 7.587, 11.853], [2.564, 9.763, 20.185], [1.767, 9.779, 22.039], [4.031, 8.057, 20.182], [6.931, 2.785, 20.441], [7.472, 10.458, 15.179], [8.236, 6.278, 22.156], [7.658, 6.323, 18.391], [0.793, 5.031, 14.445], [4.126, 8.961, 16.54], [9.788, 6.384, 16.943], [9.454, 4.534, 21.801], [3.362, 9.699, 14.06], [8.668, 1.161, 18.001], [3.093, 1.032, 21.987], [0.016, 2.776, 21.097], [8.857, 9.088, 16.268], [6.931, 9.786, 20.444], [8.447, 4.574, 20.057], [2.394, 6.234, 20.157], [8.236, 9.78, 22.166], [0.015, 6.281, 21.1], [0.014, 9.78, 21.109], [6.04, 8.036, 21.067], [0.727, 4.529, 22.873], [4.0, 4.535, 20.148], [4.018, 1.003, 20.139], [9.484, 5.932, 14.907], [8.848, 4.69, 17.959], [10.482, 9.595, 15.089], [1.225, 9.718, 16.726], [9.452, 8.034, 21.809], [8.896, 7.982, 18.057], [3.095, 4.536, 21.985], [7.807, 9.826, 18.467], [3.049, 1.157, 18.195], [5.015, 9.772, 19.552], [6.998, 10.158, 11.452], [7.77, 2.926, 18.319], [5.602, 5.631, 14.867], [8.934, 10.22, 13.914], [0.727, 1.034, 22.882], [1.548, 2.81, 18.316], [3.16, 7.576, 18.314], [5.419, 3.677, 15.508], [0.3, 4.52, 18.498], [1.766, 2.781, 22.034], [0.726, 8.028, 22.881], [0.284, 7.896, 18.714], [2.968, 0.053, 16.57], [2.917, 4.52, 18.301], [9.279, 1.254, 15.981], [2.528, 2.735, 20.183], [1.292, 0.775, 14.571], [3.314, 1.795, 12.567], [1.036, 9.678, 18.976], [1.526, 2.795, 16.34], [2.919, 0.878, 13.888], [4.845, 6.205, 16.652], [4.295, 4.357, 17.081], [8.518, 9.286, 12.388], [0.48, 5.388, 10.342], [4.227, 7.3, 14.449], [0.809, 8.13, 11.092], [7.009, 1.548, 12.255], [7.245, 0.839, 10.017], [4.506, 3.693, 11.243]]}, "structure_after_r2SCAN": {"cell_angstrom": [10.5, 10.5, 28.0], "elements": "O O Si O Si Si Si O O O O Si O O O O O O O Si O Si O Si O Si Si O O Si O Si O O O O O Si O O Si O Si Si O O Si O O O O Si Si O O O Si O Si O O O O O O O O Si O Si Si O O O O O Hf O O Hf Hf Hf O O Hf O O O O O Hf O O Hf Hf Hf Hf O O O O O Hf O Hf O O O Hf O O O O O O O Hf Hf Hf Hf Hf O Hf Hf O O O O O O Hf O O Hf O O O Hf O O Hf O O O O O Li O Al O Li Li Li O Al Li Li O", "tags": "10101110010010010110101010010010010000111011101000000100111001110110001011212111111121122221121212111121122121122222111111212111111121111221111111111111111111", "positions_angstrom": [[3.527, 1.661, 10.062], [4.858, 1.587, 7.586], [5.083, 7.015, 9.392], [4.294, 5.002, 6.664], [0.4, 3.064, 11.491], [3.246, 2.857, 11.174], [3.501, 7.961, 16.608], [9.667, 4.363, 6.069], [8.791, 8.791, 8.212], [1.848, 3.72, 11.07], [9.619, 6.216, 7.732], [8.195, 3.984, 6.69], [4.44, 6.353, 10.705], [8.882, 0.385, 5.118], [7.023, 5.058, 6.334], [9.848, 3.881, 10.543], [2.601, 3.229, 5.853], [5.093, 8.512, 12.167], [7.445, 2.683, 10.592], [2.325, 1.642, 5.954], [3.944, 1.689, 15.221], [7.65, 1.052, 5.963], [10.478, 3.094, 13.042], [9.894, 7.629, 8.469], [10.273, 9.538, 11.839], [5.708, 5.776, 6.921], [1.197, 8.036, 6.193], [0.135, 7.979, 14.462], [0.794, 8.129, 7.79], [0.125, 5.529, 6.638], [5.956, 8.327, 9.739], [8.999, 10.402, 8.218], [2.305, 1.253, 7.557], [7.257, 6.453, 14.947], [0.942, 1.291, 5.211], [7.701, 0.554, 7.515], [5.988, 5.991, 8.509], [3.509, 1.893, 8.464], [6.145, 5.595, 12.582], [7.768, 5.345, 10.493], [7.612, 6.127, 11.909], [0.524, 9.231, 5.34], [6.351, 8.832, 11.226], [4.605, 9.022, 13.624], [2.112, 7.15, 16.145], [8.339, 3.732, 8.286], [5.459, 2.414, 15.296], [3.242, 3.494, 8.473], [4.696, 9.592, 7.03], [5.389, 7.23, 6.26], [7.774, 2.646, 5.911], [4.857, 0.524, 6.328], [4.173, 8.086, 6.937], [1.29, 9.658, 9.979], [3.883, 7.493, 8.431], [3.593, 0.827, 5.345], [8.279, 3.856, 9.95], [5.91, 9.547, 14.435], [0.15, 10.581, 10.64], [1.544, 5.079, 7.298], [6.196, 0.616, 5.43], [0.61, 1.526, 11.085], [8.908, 5.875, 12.814], [10.198, 7.318, 10.029], [0.556, 6.672, 5.572], [9.275, 0.398, 9.72], [3.721, 5.466, 13.259], [10.387, 0.167, 5.698], [2.803, 8.039, 6.077], [2.924, 4.26, 7.068], [4.621, 5.307, 11.914], [10.269, 0.291, 7.308], [4.759, 3.311, 19.456], [8.129, 1.645, 19.968], [5.807, 5.059, 20.956], [6.31, 1.929, 13.982], [1.532, 6.805, 21.933], [4.758, 6.784, 19.566], [9.119, 4.442, 15.884], [1.304, 6.815, 18.149], [1.93, 6.727, 13.98], [-0.108, 3.094, 15.046], [6.409, 1.638, 16.429], [8.149, 8.537, 19.999], [9.217, 1.557, 21.71], [1.474, 7.141, 12.128], [-0.4, 2.369, 18.234], [5.805, 1.558, 20.963], [8.003, 3.306, 22.057], [2.862, 8.557, 21.894], [6.695, 6.811, 20.338], [7.508, 7.75, 11.734], [2.328, 10.266, 20.091], [1.532, 10.302, 21.936], [3.81, 8.58, 20.079], [6.696, 3.308, 20.338], [7.324, 10.812, 14.982], [8.001, 6.801, 22.053], [7.427, 6.8, 18.309], [0.672, 5.305, 14.487], [3.55, 9.542, 16.201], [9.467, 6.839, 16.812], [9.219, 5.057, 21.698], [3.392, 10.003, 13.333], [8.266, 1.738, 17.792], [2.858, 1.555, 21.884], [-0.219, 3.299, 20.994], [8.582, 9.45, 16.103], [6.696, 10.309, 20.341], [8.237, 5.07, 19.958], [2.205, 6.777, 20.052], [8.001, 10.303, 22.063], [-0.22, 6.804, 20.997], [-0.221, 10.303, 21.006], [5.805, 8.559, 20.964], [0.492, 5.052, 22.77], [3.781, 5.058, 20.066], [3.778, 1.518, 20.05], [9.324, 6.29, 14.849], [8.655, 5.166, 17.905], [10.303, 9.914, 15.011], [0.752, 10.22, 16.831], [9.217, 8.557, 21.706], [8.648, 8.462, 17.951], [2.86, 5.059, 21.882], [7.606, 10.33, 18.355], [2.728, 1.676, 18.197], [4.788, 10.301, 19.444], [6.936, 10.299, 11.337], [7.392, 3.5, 18.214], [5.407, 5.998, 14.786], [8.832, 10.555, 13.774], [0.492, 1.557, 22.78], [1.34, 3.368, 18.24], [3.013, 8.139, 18.176], [5.261, 4.051, 15.497], [0.133, 5.104, 18.396], [1.531, 3.304, 21.931], [0.491, 8.551, 22.778], [0.032, 8.309, 18.614], [2.412, 0.708, 16.5], [2.735, 5.026, 18.175], [9.116, 1.645, 15.793], [2.283, 3.288, 20.091], [1.396, 0.837, 14.61], [3.212, 2.227, 12.608], [0.802, 10.028, 18.893], [1.446, 2.938, 16.254], [2.966, 1.09, 13.78], [4.69, 6.792, 16.521], [4.254, 4.835, 17.118], [8.515, 9.574, 12.259], [-0.153, 5.824, 11.284], [3.995, 7.66, 14.324], [0.793, 8.292, 11.023], [6.686, 1.86, 12.115], [7.321, 1.005, 9.97], [4.531, 3.864, 11.203]]}, "run_times": ["melt and quench of 2 cells with the learned potential PET-MAD, 64 runs (158 atoms): 1,994 to 8,509 s each on 4 vCPUs (AMD EPYC, Intel Xeon).", "r²SCAN relaxation, 126 runs (158 atoms): 89 to 1,089 s each on 16 vCPUs (AMD EPYC, Intel Xeon).", "HSE06 single point, 4 runs (158 atoms): 384 to 628 s each on 16 vCPUs (AMD EPYC, Intel Xeon)."]}